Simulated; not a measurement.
{"formula": "CaIn2Te4", "space_group": "I422", "property": "lattice thermal conductivity", "of": {"temperature_K": 300}, "method": {"name": "the phonons' Boltzmann equation with three-phonon, four-phonon and isotope scattering, and wave-like tunnelling between branches, on forces from r²SCAN+rVV10", "program": "The DFT code, phono3py 4.13 and FourPhonon 1.3, with our own scripts for the force constants", "known_error": "In our test of r²SCAN near 300 K on 7 crystals with such strongly damped phonons, it was typically a factor of 1.4 from the measured value, and mostly too low."}, "notes": ["The crystal is taken as perfectly ordered, and any mixing of its elements on one kind of site, as in a solid solution, would usually lower the conductivity, and greatly if their masses differ widely.", "The conductivity is a mean over directions, for the perfect lattice as it is at 0 K, whether or not that survives to this temperature.", "The force constants were fitted to the forces in 148 randomly displaced supercells, with Born charges found by perturbation theory with r²SCAN.", "The strongest bonds set the cubic forces' share, which says little of a loosely held atom.", "The carriers' medians are weighted by the heat that each mode carries, and that of the free path needn't be the product of the other two. These medians follow whichever modes still carry the heat, so more scattering can raise them.", "The carriers' speed along a direction is only its part that way, and the figures that name no direction are of the mean.", "Branches are counted from the lowest at each wavevector.", "The phonons' mesh has 1,782 wavevectors, and a listed mode's share of the heat is that of all its equivalent wavevectors together. The modes nearest Γ also stand for the longer waves that the mesh misses, so their shares, and those of the lowest frequencies, depend on the mesh. The four-phonon rates are sampled at random, so the lifetime and share of a mode that is scattered mostly that way can be far off.", "Tunnelling between branches is in the conductivity, and is left out of the shares of the heat and of the medians.", "Wavevectors q are in the reciprocal axes of the conventional cell.", "The values leave out spin–orbit coupling.", "The remaining notes are on the crystal's structure and ground state.", "Without spin–orbit coupling, a narrow gap in r²SCAN+rVV10 of a compound of Sb, Te, Hg or Tl can be too wide as well as too narrow.", "With spin–orbit coupling a gap in r²SCAN+rVV10 is usually too narrow, so it needn't be nearer the real one than the gap without."], "caution": "Some of these results are doubtful; see the notes after them.", "values": {"conductivity_W_per_m_K": 0.63, "conductivity_by_axis_W_per_m_K": {"a": 0.41, "b": 0.41, "c": 1.1}, "isotopically_pure_conductivity_W_per_m_K": 0.63, "conductivity_in_100_nm_grains_W_per_m_K": 0.56, "conductivity_by_axis_within_one_100_nm_grain_W_per_m_K": {"a": 0.36, "b": 0.36, "c": 0.96}, "frequency_below_which_heat_is_carried_in_100_nm_grains_cm-1": {"50%": 38, "90%": 165}, "percent_of_heat_by_the_lowest_three_branches_in_100_nm_grains": 53, "lattice_thermal_diffusivity_mm2_per_s": 0.52, "isochoric_heat_capacity_MJ_per_m3_K": 1.2, "heat_carriers": {"median_free_path_nm": 5.1, "median_speed_km_per_s": 1.5, "median_lifetime_ps": 3.5, "percent_of_heat_capacity_that_carries_half_the_heat": 2.3}, "heat_carriers_along_the_best_direction": {"median_speed_km_per_s": 1.3, "median_lifetime_ps": 2.9, "percent_of_heat_capacity_that_carries_half_the_heat": 2.3}, "heat_carriers_along_the_worst_direction": {"median_speed_km_per_s": 1.1, "median_lifetime_ps": 4.5, "percent_of_heat_capacity_that_carries_half_the_heat": 0.67}, "frequency_below_which_heat_is_carried_cm-1": {"50%": 34, "90%": 164}, "percent_of_heat_by_frequency_cm-1": {"0 to 20": 27, "20 to 40": 30, "40 to 60": 11, "60 to 80": 7, "80 to 100": 4, "100 to 120": 1, "120 to 140": 2, "140 to 160": 5, "160 to 180": 10, "over 180": 3}, "percent_of_heat_by_branch": {"1": 16, "2": 23, "3": 19, "4": 3, "5": 4, "6": 1, "7 to 21": 33}, "modes_that_carry_the_most_heat": [{"branch": 3, "at": "q = (1/9, 0, 1/11)", "equivalent_wavevectors": 8, "frequency_cm-1": 19, "speed_km_per_s": 3.2, "lifetime_ps": 11, "percent_of_heat": 2.7}, {"branch": 2, "at": "q = (1/9, 1/9, 1/11)", "equivalent_wavevectors": 8, "frequency_cm-1": 15, "speed_km_per_s": 1.9, "lifetime_ps": 30, "percent_of_heat": 2.4}, {"branch": 3, "at": "q = (0, 0, 1/11)", "equivalent_wavevectors": 2, "frequency_cm-1": 16, "speed_km_per_s": 3.7, "lifetime_ps": 23, "percent_of_heat": 2.1}, {"branch": 3, "at": "q = (1/9, 0, 2/11)", "equivalent_wavevectors": 8, "frequency_cm-1": 33, "speed_km_per_s": 3.3, "lifetime_ps": 8.7, "percent_of_heat": 1.7}, {"branch": 2, "at": "q = (1/9, 0, 0)", "equivalent_wavevectors": 4, "frequency_cm-1": 8, "speed_km_per_s": 1.7, "lifetime_ps": 36, "percent_of_heat": 1.6}, {"branch": 2, "at": "q = (1/9, 0, 1/11)", "equivalent_wavevectors": 8, "frequency_cm-1": 11, "speed_km_per_s": 1.7, "lifetime_ps": 21, "percent_of_heat": 1.5}, {"branch": 2, "at": "q = (2/9, 1/9, 1/11)", "equivalent_wavevectors": 16, "frequency_cm-1": 20, "speed_km_per_s": 1.8, "lifetime_ps": 14, "percent_of_heat": 1.5}, {"branch": 1, "at": "q = (1/9, 0, 0)", "equivalent_wavevectors": 4, "frequency_cm-1": 7, "speed_km_per_s": 1.7, "lifetime_ps": 33, "percent_of_heat": 1.3}], "heat_capacity_weighted_anharmonic_linewidth_percent_of_frequency": 7.9, "cubic_forces_at_classical_thermal_displacements_percent_of_harmonic": 21, "four_phonon_percent_of_heat_carrying_phonons_scattering": 18, "tunnelling_percent_of_conductivity": 17}, "structure": {"cell": {"a": 8.174, "c": 7.059}, "sites": [["Ca", "2a", 0, 0, 0], ["In", "4c", 0, 0.5, 0], ["Te", "8j", 0.3109, 0.8109, 0.25]], "relaxed_in": "r²SCAN+rVV10", "starting_structure": "a calculated one from the Materials Project"}, "ground_state": {"method": "r²SCAN+rVV10", "program": "dft", "energy_above_hull_meV_per_atom": 65, "magnetic_order": "none"}, "notes_on_the_results": {"notes": ["The conductivity would be 21% higher without four-phonon scattering, and unchanged in the relaxation-time approximation.", "Our own correction for the longest sound waves, which phono3py's mesh samples poorly, gives 7% of the conductivity.", "The grains' walls are taken to scatter every phonon. The conductivity in grains includes 0.11 W/(m K) of tunnelling, which was calculated again with the walls' scattering added to the modes' widths. The values by axis within one grain include tunnelling.", "Tunnelling isn't calculated again for the mean values without four-phonon scattering and with one isotope of each element, but is held at 0.11 W/(m K).", "By the fitted force constants, the lowest optical mode at Γ is 38 cm⁻¹, moving the atoms mostly along c, with 86% of its kinetic energy on Ca and 12% on Te; and the lowest mode of the waves that double the cell, at q = (1/2, 1/2, 0), is 26 cm⁻¹, moving the atoms mostly perpendicular to c, with 62% of its kinetic energy on Te and 35% on In. Under 40 cm⁻¹ the fit can be off by tens of cm⁻¹, and can hide a weak instability. A mode can be low because its atoms are heavy, so these shares needn't show which atom is held most loosely.", "At 300 K its phonons are strongly damped. Heat then also shifts their frequencies, which is left out, and can change the value by a third or more.", "A separate calculation of its harmonic spectrum, by frozen waves, found no imaginary mode at its own wavevectors.", "The remaining notes are on the crystal's structure and ground state.", "Another structure of this formula, one built by analogy with a form of SrIn₂Te₄, in space group Cccm, lies 31 meV per atom below the crystal."]}, "run_times": {"this_property": ["Drawing of randomly displaced supercells: 1 s on 4 vCPUs (Intel Xeon).", "r²SCAN+rVV10 single point, 110 runs: from 7 s (28 atoms, 9 k-points) to 28 s (35 atoms, 9 k-points) on 16 vCPUs (Intel Xeon), summing to 26 min.", "r²SCAN+rVV10 single point, 42 runs: from 26 s (21 atoms, 9 k-points) to 36 s (21 atoms, 12 k-points) on 4 vCPUs (Intel Xeon), summing to 22 min.", "r²SCAN DFPT permittivity and Born charges with their ground state (7 atoms, 5×5×5 k-mesh, 8×8×8 k-mesh for the density and further k-points of its own for the field's response): 82 s on 16 vCPUs (Intel Xeon).", "phono3py and FourPhonon, phonon Boltzmann transport with three-phonon scattering and randomly sampled four-phonon processes, after a fit of force constants to given forces (7 atoms, 1,782 three-phonon q-points): 3.7 min on 16 vCPUs (AMD EPYC).", "Together these used 9.6 vCPU-hours."]}}